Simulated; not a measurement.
{"formula": "Ag3O2(SeO4)", "space_group": "Cmc2_1", "property": "magnetic ground state among collinear orders", "method": {"name": "r²SCAN", "program": "dft", "known_error": "On oxides and halides that come out as metals without a U in our tests, it told rightly whether a magnet has a net moment or is an antiferromagnet in 25 of 44, and gave moments to 32 of 38 that have no magnetic order. Its competing phases and elements may have used any of our builds. Put on one zero, their energies agreed within 0.13 meV per atom in nine of ten, but about one magnetic run in fifty ended in another state."}, "notes": ["The moments are spins alone, and a site's is that within a sphere whose radius is about 0.4 of its atom's shortest bond.", "A label such as Ag2 counts that element's sites, in the structure's order.", "Without a U, r²SCAN can turn an insulating oxide or halide with moments into a metal.", "r²SCAN can give a metal moments that are too large, or that the real one lacks, and can choose the wrong order."], "caution": "Some of these results are doubtful; see the notes after them.", "values": {"magnetic_order": "antiferromagnetic", "kind_of_order_is_decided_in_this_method": true, "net_moment_μB_per_formula_unit": 0.0, "site_moments_μB": {"Ag2": [0.16, -0.16], "O4": [0.15, -0.15]}, "list_of_orders": [{"order": "the ground state's order (spins opposed in all of the Ag2–Ag2 pairs at 3.74 Å)", "energy_meV_per_magnetic_atom": -5.2}, {"order": "no moments", "energy_meV_per_magnetic_atom": 0}, {"order": "parallel spins", "energy_meV_per_magnetic_atom": 6.3}]}, "structure": {"cell": {"a": 8.808, "b": 11.22, "c": 5.705}, "sites": [["Ag", "4a", 0, 0.0248, 0], ["Ag", "8b", 0.2122, 0.3784, 0.017], ["Se", "4a", 0, 0.3376, 0.5055], ["O", "4a", 0, 0.2817, 0.7738], ["O", "4a", 0, 0.4835, 0.5062], ["O", "8b", 0.1528, 0.2878, 0.3627], ["O", "8b", 0.1606, 0.0131, 0.2537]], "relaxed_in": "r²SCAN", "starting_structure": "a calculated one from the Alexandria database"}, "ground_state": {"method": "r²SCAN", "program": "dft", "energy_above_hull_meV_per_atom": 87}, "notes_on_the_results": {"notes": ["By their coarse meshes of k-points, the list's energies can be several meV off.", "In a separate calculation of its elastic constants at 0 K, a strain lowered the structure's energy, so it came out mechanically unstable. These values are for it undistorted.", "Spins are opposed in all of the Ag2–Ag2 pairs at 3.74 Å and in none at 3.95 Å. The spins form (110) layers 1.3 to 2.3 Å apart, two up and two down.", "This is the lowest state found from eight collinear starts. The list's distances and energies, per magnetic atom, are from rougher runs with fewer k-points, on the structure relaxed from parallel spins. With the full k-points, and relaxed only where that promised a gain, this state lies 6.8 meV per magnetic atom below the state without moments. Relaxing this order promised next to no gain, so its structure is the one to which the parallel start relaxed. The atoms that count as magnetic here are 2/3 of the Ag."]}}